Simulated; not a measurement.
{"formula": "Sr5Ge3", "space_group": "I4/mcm", "property": "Seebeck coefficient against doping and temperature", "of": {"carriers": "electrons"}, "method": {"name": "Boltzmann equation at a constant relaxation time, on r²SCAN's bands with spin–orbit coupling", "program": "The DFT code and BoltzTraP2 26.3.1", "known_error": "In our tests on six undoped semimetals at 300 K, it had the wrong sign in four, and missed the measured coefficients by 9 to 177 μV/K. In later tests with the DFT code on ScAs and WSi₂, whose bands overlap by over 1 eV, it had the right signs, and missed their small coefficients by up to 7 μV/K. Our only test on a doped crystal whose bands overlap by over 0.1 eV in r²SCAN was Cu₃SbSe₄, which is really a semiconductor, and there it missed measured coefficients by up to 340 μV/K."}, "notes": ["BoltzTraP2 interpolated the bands from 408 k-points that symmetry leaves distinct, and misses further points near the edges by about 1 meV.", "Each mass is that of one parabolic band with as many electrons and the same conductivity or Seebeck coefficient. Those are of the electrons alone, and count the undoped crystal's own among them.", "The values without an axis are for grains of all orientations side by side.", "While one sign of carrier conducts, the coefficient depends on how the relaxation time changes with energy, and not on its length. The second set of values has scattering in proportion to the density of states, which in doped crystals missed measurements by more, nearly always falling short, and sometimes had the wrong sign. Among undoped semimetals it had the measured sign in CoSi, NbP, NbAs, TaAs and ScAs, but on r²SCAN's bands not in Fe₂VAl.", "Doping only moves the Fermi level in the static crystal's bands, which is crude at 10²¹ per cm³. Phonon drag and polarons are left out, and whether the crystal can be so doped or so heated isn't calculated."], "caution": "Some of these results are doubtful; see the notes after them.", "values": {"net_doping_per_cm3": [1e+18, 1e+19, 1e+20, 1e+21], "seebeck_coefficient_microvolt_per_K": {"300 K": [17, 17, 14, -28], "600 K": [7, 7, 3, -40], "900 K": [-10, -10, -13, -43]}, "seebeck_coefficient_with_scattering_by_density_of_states_microvolt_per_K": {"300 K": [-1, -2, -13, -22], "600 K": [-34, -35, -39, -38], "900 K": [-54, -54, -54, -42]}, "seebeck_coefficient_by_axis_microvolt_per_K": {"a": {"300 K": [21, 21, 18, -27], "600 K": [12, 12, 8, -38], "900 K": [-6, -7, -10, -39]}, "c": {"300 K": [-21, -21, -24, -32], "600 K": [-33, -33, -39, -56], "900 K": [-34, -35, -41, -69]}}, "conductivity_over_relaxation_time_1e18_per_ohm_m_s": {"300 K": [27, 27, 26, 35], "600 K": [29, 29, 29, 37], "900 K": [32, 32, 32, 39]}, "conductivity_over_relaxation_time_by_axis_1e18_per_ohm_m_s": {"a": {"300 K": [36, 36, 35, 45], "600 K": [39, 39, 39, 47], "900 K": [43, 43, 43, 51]}, "c": {"300 K": [7.5, 7.6, 7.8, 15], "600 K": [9.0, 9.0, 9.3, 16], "900 K": [11, 12, 12, 17]}}, "undoped_seebeck_coefficient_microvolt_per_K": {"300 K": 17, "600 K": 7, "900 K": -10}, "undoped_seebeck_coefficient_with_scattering_by_density_of_states_microvolt_per_K": {"300 K": -1, "600 K": -34, "900 K": -54}, "undoped_seebeck_coefficient_by_axis_microvolt_per_K": {"a": {"300 K": 21, "600 K": 12, "900 K": -6}, "c": {"300 K": -21, "600 K": -33, "900 K": -34}}, "undoped_conductivity_over_relaxation_time_1e18_per_ohm_m_s": {"300 K": 27, "600 K": 29, "900 K": 32}, "undoped_conductivity_over_relaxation_time_by_axis_1e18_per_ohm_m_s": {"a": {"300 K": 36, "600 K": 39, "900 K": 43}, "c": {"300 K": 7.5, "600 K": 9.0, "900 K": 11}}, "undoped_carriers_of_each_sign_per_cm3": {"300 K": 3e+20, "600 K": 3.9e+20, "900 K": 5.3e+20}, "fermi_level_above_the_conduction_band_bottom_eV": {"300 K": [0.2, 0.2, 0.21, 0.36], "600 K": [0.21, 0.21, 0.22, 0.36], "900 K": [0.23, 0.23, 0.24, 0.37]}, "conductivity_mass_in_electron_masses": {"300 K": [0.62, 0.62, 0.64, 0.8], "600 K": [0.68, 0.68, 0.69, 0.82], "900 K": [0.75, 0.75, 0.76, 0.87]}, "seebeck_mass_in_electron_masses": {"300 K": [0.93, 0.93, 0.96, 0.98], "600 K": [0.92, 0.92, 0.93, 0.95], "900 K": [0.91, 0.92, 0.92, 0.89]}, "highest_power_factor_over_relaxation_time_1e10_W_per_m_K2_s": {"300 K": 2.7, "600 K": 6.0, "900 K": 7.4}, "doping_at_that_power_factor_per_cm3": {"300 K": 1e+21, "600 K": 1e+21, "900 K": 1e+21}, "seebeck_coefficient_at_that_power_factor_microvolt_per_K": {"300 K": -28, "600 K": -40, "900 K": -43}, "overlap_of_these_bands_eV": 0.27}, "structure": {"cell": {"a": 8.159, "c": 15.805}, "sites": [["Sr", "4c", 0, 0, 0], ["Sr", "16l", 0.1797, 0.6797, 0.1393], ["Ge", "4a", 0, 0, 0.25], ["Ge", "8h", 0.387, 0.887, 0]], "relaxed_in": "r²SCAN", "starting_structure": "a measured one from the Crystallography Open Database"}, "ground_state": {"method": "r²SCAN", "program": "dft", "energy_above_hull_meV_per_atom": 7, "magnetic_order": "none"}, "notes_on_the_results": {"notes": ["The undoped crystal's own electrons and holes change the coefficient by 10 μV/K or more up to 10²⁰ per cm³ at 300 K, up to 10²¹ at 600 K and up to 10²¹ at 900 K, and the second set's often at heavier doping and lower temperature too. Those values, of which some even have their sign reversed, hang on the overlap, and on giving electrons and holes the same relaxation time. r²SCAN can close a real gap. HSE06 gives these bands no gap.", "The bands have an overlap of 0.27 eV, against an overlap of 0.28 eV without spin–orbit coupling. A narrow gap or an overlap can change much with the method, and these results with it.", "Within 0.3 eV of their bottom, the conduction bands have minima at a point near k = (0, 0, 0.17) (2 valleys) and at the zone-boundary point k = (0, 0, 1) (one valley, 0.12 eV higher). Here k is in the reciprocal axes of the conventional cell. Valleys with a barrier of under 15 meV between them count as one.", "If the real crystal has a gap, even HSE06 may leave it too narrow or closed, since the structure was relaxed without one, which can move the bonds that set it.", "The undoped values hang on the overlap, and the coefficient above all on the assumption that electrons and holes have the same relaxation time. At 300 and 600 K the two sets disagree even in its sign, so the bands alone don't settle it.", "The highest power factor is sought among the dopings of 10¹⁷ to 10²¹ per cm³ that give the coefficient the carriers' own sign, and leave the Fermi level within 0.5 eV of the overlap. At 300, 600 and 900 K it is still rising at one of those limits. At 300, 600 and 900 K its coefficient is under 100 μV/K in size, so the carriers' own conduction of heat would leave a poor thermoelectric."]}, "run_times": {"this_property": ["r²SCAN+SOC single point with band energies, 5 runs (16 atoms, 5×5×5 k-mesh): from 32 s (bands at 12 k-points) to 2.7 min (bands at 129 k-points) on 16 vCPUs (AMD EPYC), summing to 8.6 min.", "BoltzTraP2, band interpolation and Boltzmann transport (16 atoms, 16 bands, 408 irreducible k-points): 6 s on 4 vCPUs (AMD EPYC).", "BoltzTraP2, band interpolation and search for valleys (16 atoms, 16 bands, 408 irreducible k-points): 5 s on 4 vCPUs (AMD EPYC).", "Together these used 2.3 vCPU-hours."]}}